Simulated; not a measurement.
{"formula": "YZnSi", "space_group": "P6_3/mmc", "property": "electric field gradients and quadrupole couplings", "method": {"name": "r²SCAN", "program": "dft", "known_error": "In our tests on 74 crystals, 83 quadrupole couplings of various elements lay typically 10% from the measured ones, and within 25% four times in five, though small ones can be far off."}, "notes": ["The gradients are for atoms at rest. Vzz is the tensor's principal value of largest size. A coupling is the size of eQVzz/h, for the isotope's tabulated quadrupole moment Q (Stone, IAEA, INDC(NDS)-0833, 2021). A site's number counts its element's sites in the structure's order."], "caution": "Some of these results are doubtful; see the notes after them.", "structure": {"cell": {"a": 4.1, "c": 16.1}, "sites": [["Y", "2a", 0, 0, 0], ["Y", "2b", 0, 0, 0.25], ["Zn", "4f", "1/3", "2/3", 0.1327], ["Si", "4f", "1/3", "2/3", 0.6206]], "relaxed_in": "r²SCAN", "starting_structure": "a guess, made by putting other elements into another crystal's structure, and relaxing or resizing it with learned potentials"}, "values": {"sites": {"Y1": {"Vzz_1e21_V_per_m2": 0.25, "asymmetry": 0.0}, "Y2": {"Vzz_1e21_V_per_m2": 2.09, "asymmetry": 0.0}, "Zn": {"Vzz_1e21_V_per_m2": 3.19, "asymmetry": 0.0, "Vzz_axis": "along c", "isotope": "67Zn", "quadrupole_coupling_size_MHz": 9.41, "highest_NQR_line_MHz": 2.82}, "Si": {"Vzz_1e21_V_per_m2": -0.46, "asymmetry": 0.0}}}, "ground_state": {"method": "r²SCAN", "program": "dft", "energy_above_hull_meV_per_atom": 0, "magnetic_order": "none"}, "notes_on_the_results": {"notes": ["At Y1, Y2 and Si, a coarser mesh of k-points may change the gradient by up to a quarter, or by 0.04 × 10²¹ V/m² where it is small."]}, "run_times": {"this_property": ["r²SCAN single point with electric field gradients (12 atoms, 1,024 k-points): 8 s on 16 vCPUs (AMD EPYC).", "r²SCAN single point with electric field gradients (12 atoms, 432 k-points): 17 s on 4 vCPUs (AMD EPYC).", "Together these used 3.3 vCPU-minutes."]}}